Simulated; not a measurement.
{"formula": "BaAl2O4", "space_group": "P6_3", "property": "point defect", "of": {"defect": "La on Ba's site", "site": ["Ba", "2a", 0, 0, 0]}, "method": {"name": "HSE06 supercell at one k-point, with the atoms held where r²SCAN left them after a search in PBEsol, and corrected for its size", "program": "VASP 6.6.1, with our DFT code for the band gap and the permittivities, and pydefect 0.10.1 for the correction", "known_error": "Twenty donors' levels were 0.13 eV from measured ones on average, but the eight deeper than 0.1 eV were 0.3 off and the worst 1.2."}, "notes": ["Charges from +1 to −1 were calculated, in a supercell of 112 atoms whose images lie 10.5 Å apart. There, at one mean-value k-point, away from Γ, VASP relaxed nine defect structures with PBEsol, and then, with r²SCAN, the best at each charge that the defect held. A relaxation stops, often at its first step in the second functional, once it is predicted to gain under 4 meV more in the first or 8 meV in the second, and that gain is counted. One that runs out of steps may have up to 50 meV left. The size correction (after Kumagai and Oba) uses a static permittivity of 10.6 to 10.8 by axis. Of two sites it is on the one that is lowest at a charge of +1, by 0.13 eV in PBEsol. Its other charges were started only there, and on another site its levels may differ.", "Only the nearest neighbours are listed, so longer bonds may be left out.", "The remaining notes are on the crystal's structure and ground state.", "The gap in r²SCAN is typically 20 to 30% too narrow, by our tests."], "caution": "Some of these results are doubtful; see the notes after them.", "values": {"host_band_gap_eV": 5.8, "stable_charges": null, "transition_levels": [{"charges": "+1/0", "above_valence_band_eV": null, "below_conduction_band_eV": null}]}, "structure": {"cell": {"a": 10.458, "c": 8.789}, "sites": [["Ba", "2a", 0, 0, 0], ["Ba", "6c", 0.0077, 0.5009, 0.0121], ["Al", "2b", "1/3", "2/3", 0.2018], ["Al", "2b", "1/3", "2/3", 0.8009], ["Al", "6c", 0.1539, 0.3281, 0.7048], ["Al", "6c", 0.1552, 0.3311, 0.3181], ["O", "2b", "1/3", "2/3", 1.0013], ["O", "6c", -0.0031, 0.8197, 0.7342], ["O", "6c", -0.0004, 0.3136, 0.8006], ["O", "6c", 0.1112, 0.3212, 0.5114], ["O", "6c", 0.1818, 0.6846, 0.7439], ["O", "6c", 0.1792, 0.5009, 0.2565]], "relaxed_in": "r²SCAN", "starting_structure": "a measured one from the Crystallography Open Database"}, "ground_state": {"method": "r²SCAN", "program": "our DFT code", "energy_above_hull_meV_per_atom": 0, "magnetic_order": "none"}, "notes_on_the_results": {"notes": ["VASP then ran HSE06 on two of the defect's structures and on the perfect cell, with the atoms held. Those are the states that were stable in r²SCAN or might become so, and the hybrid hasn't tested any other charge. The valence-band top is the perfect cell's highest level, moved by r²SCAN's step from its k-point to the true top, and the gap of 5.8 eV is HSE06's by our DFT code.", "The study in r²SCAN has these doubts. At a charge of 0 the electron settles on La, whose empty 4f levels r²SCAN puts too low, so that charge's energy and levels aren't settled. The hybrid ran only on its structures, so a level beside a charge of 0 isn't settled here either.", "As the Fermi level rises through the gap, the defect's charge seems to go from +1 to 0. (+1/0) isn't settled: at a charge of 0, the study in r²SCAN, with self-interaction taken out, traps its electron, and the hybrid binds it less than that study does, and by under 0.6 eV if at all, on a structure from that study. It isn't known whether the defect can turn negative.", "Counting from the valence-band top, the study from r²SCAN's energies, in the same gap, has (+1/0) at 4.22 eV. That study's energy at a charge of 0 isn't plain r²SCAN's, whose self-interaction tends to spread a carrier. The trapped electron's energy is taken from its orbital, as calculated in the same structure without that carrier. Not all of that study's levels are settled.", "At a charge of +1, it has 8 O at 2.55 to 3.19 Å, where Ba had 9 O at 2.78 to 2.99 Å (of which 1 O is now 3.20 Å away).", "With self-interaction taken out, the study in r²SCAN traps an electron 1.58 eV from the conduction-band bottom, at a charge of 0. Methods can differ by half an eV or more on such a carrier, even on one structure.", "Where La has a partly filled d or f shell, its levels are less sure, since its structures and spins are r²SCAN's, and a hybrid too can misplace such a shell. At a charge of −1 the extra electrons spread widely from each of the search's usual starting structures that settled in PBEsol, whose conduction band lies too low. So four distorted starting structures were relaxed again at a k-point where that band lies 0.54 eV higher. The lowest structure that kept those electrons localised gave no such state back at the usual k-point, with its atoms held. A DX centre isn't ruled out.", "These further numbers aren't settled. A state at a charge of 0 isn't counted, since a carrier is bound less than in r²SCAN with its self-interaction taken out. If it is counted, then by HSE06's own states, at +1 and 0, (+1/0) lies 0.55 eV inside the conduction band.", "No starting structure put a second electron into the first one's distortion, so a state with two may lie lower than any here, which would deepen its level or add one.", "HSE06 often makes so wide a gap too narrow, by a few tenths of an eV or, in the widest, by over 2 eV, so levels may lie further from one edge or both than is given, and one just inside the true gap may be missed."]}, "run_times": {"this_property": ["Our DFT code, r²SCAN single point (56 atoms, 3×3×3 k-mesh): 14 s on 16 vCPUs (AMD EPYC).", "Our DFT code, HSE06 single point with band energies (56 atoms, 12 k-points, bands at 1 k-point): 3.6 min on 32 vCPUs (AMD EPYC).", "Our DFT code, r²SCAN single point with band energies (56 atoms, 36 k-points, bands at 4 k-points): 24 s on 16 vCPUs (AMD EPYC).", "Our DFT code, r²SCAN DFPT Γ-point phonons, permittivity and Born charges with their ground state (56 atoms, 3×3×3 k-mesh, further k-points of its own for the field's response): 6.1 min on 16 vCPUs (AMD EPYC).", "pydefect, finite-size charge corrections, 17 runs: 2 to 4 s each on 4 vCPUs, summing to 49 s.", "Its runs, timed or not, include those on the perfect crystal, and the semilocal search for the defect's structures."]}}